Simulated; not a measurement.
{"formula": "AgBiSe2", "space_group": "P-3m1", "property": "orbital make-up of the electronic states", "method": {"name": "r²SCAN+rVV10, with Löwdin's projections of the states", "program": "our DFT code", "known_error": "In our tests on 61 crystals, our DFT code and VASP agreed within 0.05 eV on a centre and 1 point on a share nine times in ten, but another choice of orbitals often changes a share by 10 to 60% of itself, and typically moves a centre by 0.1 eV, or by 0.3 for an early metal's d and 0.7 for a metal's p."}, "notes": ["Our DFT code projects the states on free atoms' orbitals, made orthogonal by Löwdin's method, and our own script averages over energy, so counts and shares are approximate.", "A shell's centre is the mean energy of the middle 80% of its filled states, over all its element's atoms, and its marks are the means around their 10% and 90% points. Its count includes its share of the bonds, so a formally empty shell has one too.", "Energies are from the valence-band top, and states are counted down to −12 eV, or −17 for Bi 6s, Bi 6p and Se 4p. A shell may have gaps between its marks, so its centre is a mean and needn't be a level. Weight in a distant band can pull a mark far out, and the centre too.", "The shares of the highest filled and the lowest empty state are means over any states that are degenerate with them. Those within 0.3 eV can differ, since a flatter band nearby can outweigh that state.", "The rest of the states lies in shells that aren't named, such as most elements' outer s, or in no orbital, as between the atoms. Most metals' empty p shells aren't projected on, so their neighbours' counts and shares take in part of that weight.", "These states are calculated without spin–orbit coupling, which would split Bi 6p and Se 4p, and could mix or swap the make-up of the band edges.", "The remaining notes are on the crystal's structure and ground state.", "A crystal with this formula and space group has been made, but this one began from another, predicted structure, and needn't have the same arrangement of atoms.", "r²SCAN+rVV10 puts Cu's and Ag's filled d levels too high, so such a compound's gap is typically 0.6 to 1.1 eV too narrow, and can close.", "With spin–orbit coupling a gap in r²SCAN+rVV10 is usually too narrow, so it needn't be nearer the real one than the gap without."], "structure": {"cell": {"a": 4.105, "c": 6.785}, "sites": [["Ag", "1a", 0, 0, 0], ["Bi", "1b", 0, 0, 0.5], ["Se", "2d", "1/3", "2/3", 0.2376]], "relaxed_in": "r²SCAN+rVV10", "starting_structure": "a calculated one from the Alexandria database"}, "values": {"filled_shells": {"Ag 4d": {"electrons_per_atom": 9.9, "centre_eV": -3.67, "lower_mark_eV": -4.6, "upper_mark_eV": -2.1}, "Bi 6s": {"electrons_per_atom": 2.0, "centre_eV": -10.57, "lower_mark_eV": -13.9, "upper_mark_eV": -3.8}, "Bi 6p": {"electrons_per_atom": 2.4, "centre_eV": null, "lower_mark_eV": null, "upper_mark_eV": -1.5}, "Se 4p": {"electrons_per_atom": 4.6, "centre_eV": -2.81, "lower_mark_eV": -5.2, "upper_mark_eV": -0.8}}, "shares_within_0.3_eV_of_the_valence_band_top_percent": {"Se 4p": 72, "Ag 4d": 13, "Bi 6s": 9, "Bi 6p": 3, "the rest": 3}, "shares_within_0.3_eV_of_the_conduction_band_bottom_percent": {"Bi 6p": 56, "Se 4p": 10, "Ag 4d": 3, "Bi 6s": 1, "the rest": 29}, "shares_of_the_highest_filled_state_percent": {"Se 4p": 76, "Ag 4d": 13, "Bi 6s": 9, "the rest": 2}, "shares_of_the_lowest_empty_state_percent": {"Bi 6p": 61, "Ag 4d": 5, "the rest": 35}}, "ground_state": {"method": "r²SCAN+rVV10", "program": "our DFT code", "energy_above_hull_meV_per_atom": 27, "magnetic_order": "none"}, "notes_on_the_results": {"notes": ["Part of Bi 6p lies far down, among the s bands, which pull its lower mark down to −10.9 eV, and can pull its centre too, which comes out at −4.22 eV, so neither is given as a value.", "The remaining notes are on the crystal's structure and ground state.", "The crystal lies 27 meV per atom above another structure of this formula, one from the Materials Project in space group R-3m."]}, "run_times": {"this_property": ["Our DFT code, r²SCAN+rVV10 single point with density of states (4 atoms, 320 k-points, 2,048-point k-mesh for the density of states): 22 s on 4 vCPUs (AMD EPYC)."]}}